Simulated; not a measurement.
{"formula": "Ca2NbPt4Ge3", "space_group": "P-4m2", "property": "Bader charges", "method": {"name": "r²SCAN, with Bader's analysis of the density", "program": "our DFT code", "known_error": "In our tests on over 100 crystals, our DFT code's and VASP's mean charges of an element differed by 0.01 e in the median, and by about 0.3 e at most, in perchlorates, where our DFT code's match a calculation with all the electrons."}, "notes": ["Sites are numbered by element in the order of the structure's list, and are given only where an element's atoms differ by 0.05 e or more.", "A Bader charge is not an oxidation state: in a salt it's usually smaller, and in an alloy it also counts how the atoms share the space.", "Our own script averages the atoms' charges, and gives any maximum of the density on a bond between two like atoms of a non-metal or metalloid to those atoms.", "Electrons between the atoms, as in an electride, count as an atom's unless the density has a maximum there.", "The values leave out spin–orbit coupling."], "structure": {"cell": {"a": 4.135, "c": 11.006}, "sites": [["Ca", "2g", 0, 0.5, 0.2632], ["Nb", "1a", 0, 0, 0], ["Pt", "1c", 0.5, 0.5, 0.5], ["Pt", "1d", 0, 0, 0.5], ["Pt", "2g", 0, 0.5, 0.8585], ["Ge", "1b", 0.5, 0.5, 0], ["Ge", "2g", 0, 0.5, 0.6368]], "relaxed_in": "r²SCAN", "starting_structure": "a calculated one from the Alexandria database"}, "values": {"mean_charges_e": {"Ca": 1.44, "Nb": 1.29, "Pt": -1.16, "Ge": 0.16}, "charges_of_unlike_sites_e": {"Pt1": -0.79, "Pt2": -0.77, "Pt3": -1.54, "Ge1": 0.02, "Ge2": 0.23}, "mean_basin_volumes_Å3": {"Ca": 13.2, "Nb": 15.2, "Pt": 24.1, "Ge": 16.7}}, "ground_state": {"method": "r²SCAN", "program": "our DFT code", "energy_above_hull_meV_per_atom": 55, "magnetic_order": "none"}, "run_times": {"this_property": ["Our DFT code, r²SCAN single point with Bader charges (10 atoms, 432 k-points): 27 s on 4 vCPUs (AMD EPYC)."]}}